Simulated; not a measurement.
{"formula": "C10H10Br2O2", "space_group": "Cc", "property": "Bader charges", "method": {"name": "r²SCAN+rVV10, with Bader's analysis of the density", "program": "our DFT code", "known_error": "In our tests on over 100 crystals, our DFT code's and VASP's mean charges of an element differed by 0.01 e in the median, and by about 0.3 e at most, in perchlorates, where our DFT code's match a calculation with all the electrons."}, "notes": ["Sites are numbered by element in the order of the structure's list, and are given only where an element's atoms differ by 0.05 e or more.", "A Bader charge is not an oxidation state: in a salt it's usually smaller, and in an alloy it also counts how the atoms share the space.", "Our own script averages the atoms' charges, and gives any maximum of the density on a bond between two like atoms of a non-metal or metalloid to those atoms."], "caution": "The crystal's structure or ground state is in some doubt; see the notes after the results.", "structure": {"cell": {"a": 5.243, "b": 17.959, "c": 11.237, "beta": 102.6}, "sites": [["C", "4a", 0, 0.0201, 0], ["C", "4a", 0.0523, 0.2687, 0.4535], ["C", "4a", 0.0431, 0.0981, 0.3897], ["C", "4a", 0.0551, 0.0999, 0.0293], ["C", "4a", 0.0971, 0.0185, 0.4173], ["C", "4a", 0.172, 0.272, 0.7887], ["C", "4a", 0.2791, 0.3993, 0.042], ["C", "4a", 0.3086, 0.2808, 0.9232], ["C", "4a", 0.3236, 0.4802, 0.0663], ["C", "4a", 0.3683, 0.3611, 0.9562], ["H", "4a", 0.0235, 0.1327, 0.9454], ["H", "4a", -0.0019, 0.3069, 0.7643], ["H", "4a", 0.1509, 0.2638, 0.549], ["H", "4a", 0.1126, 0.2139, 0.7716], ["H", "4a", 0.1898, 0.2542, 0.3972], ["H", "4a", 0.1739, 0.262, 0.9787], ["H", "4a", 0.2599, 0.1066, 0.0762], ["H", "4a", 0.3064, 0.2865, 0.7309], ["H", "4a", 0.4326, 0.3796, 0.5886], ["H", "4a", 0.4941, 0.1732, 0.9359], ["O", "4a", 0.1433, 0.1305, 0.3163], ["O", "4a", 0.2162, 0.4865, 0.6361], ["Br", "4a", 0.0743, 0.3539, 0.1415], ["Br", "4a", 0.3183, 0.0262, 0.8264]], "relaxed_in": "r²SCAN+rVV10", "starting_structure": "a measured one from the Crystallography Open Database"}, "values": {"mean_charges_e": {"C": 0.2, "H": 0.04, "O": -1.14, "Br": -0.02}, "charges_of_unlike_sites_e": {"C1": 0.04, "C2": -0.03, "C3": 1.06, "C4": -0.01, "C5": -0.12, "C6": -0.03, "C7": -0.13, "C8": 0.08, "C9": 1.06, "C10": 0.04, "H1": 0.04, "H2": 0.05, "H3": 0.01, "H4": 0.0, "H5": 0.03, "H6": 0.02, "H7": 0.07, "H8": 0.03, "H9": 0.08, "H10": 0.02}, "mean_basin_volumes_Å3": {"C": 9.0, "H": 6.5, "O": 17.2, "Br": 33.5}}, "ground_state": {"method": "r²SCAN+rVV10", "program": "our DFT code", "energy_above_hull_meV_per_atom": 245, "magnetic_order": "none"}, "notes_on_the_results": {"notes": ["The remaining notes are on the crystal's structure and ground state.", "Its volume ends 9% smaller than in the measured structure from which it began. The calculation leaves out thermal and zero-point expansion.", "In our tests on crystals of molecules, so narrow a gap in r²SCAN+rVV10 was typically 25 to 40% narrower than HSE06's, which may itself be too narrow."]}, "run_times": {"this_property": ["Our DFT code, r²SCAN+rVV10 single point with Bader charges (48 atoms, 108 k-points): 59 s on 16 vCPUs (AMD EPYC)."]}}